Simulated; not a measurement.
{"formula": "Pa(BH4)3", "space_group": "Fm-3c", "property": "band gap", "method": {"name": "HSE06, without phonons or spin–orbit coupling", "program": "dft", "known_error": "We have no test on such magnets, and in our tests on four magnetic dioxides of actinides HSE06 missed the measured gap by 0.3 eV on average."}, "notes": ["Spin–orbit coupling, which is left out, splits the 5f bands of protactinium, and may change this gap markedly.", "HSE06 with spin–orbit coupling isn't set up here for magnets.", "The remaining notes are on the crystal's structure and ground state.", "Few compounds of Pa have been made, so a missing competing phase is likelier than usual.", "A partly filled 5f shell has several states in r²SCAN, and a calculation can end in one that is up to 0.1 eV per atom above the lowest, with another gap and another ranking of the magnetic orders.", "r²SCAN puts the filled 5f levels of protactinium too high and the empty ones too low, so the real gap may be much wider than r²SCAN's.", "The ground state's two gaps alone don't show whether spin–orbit coupling has inverted the bands.", "r²SCAN can choose the wrong magnetic order, or give one to a crystal that really has none."], "caution": "The crystal's structure or ground state is in some doubt; see the notes after the results.", "structure": {"cell": {"a": 11.427}, "sites": [["Pa", "8b", 0, 0, 0], ["B", "24c", 0.25, 0, 0], ["H", "96i", 0, 0.0894, 0.19]], "relaxed_in": "r²SCAN", "starting_structure": "a calculated one from the Alexandria database"}, "values": {"band_gap_eV": 1.03, "gap_type": "direct", "valence_top_at": "Γ", "conduction_bottom_at": "Γ", "least_direct_gap_eV": 1.03, "band_gap_with_spin_orbit_eV": null}, "ground_state": {"method": "r²SCAN", "program": "dft", "energy_above_hull_meV_per_atom": 26, "band_gap_eV": 0.32, "band_gap_with_spin_orbit_eV": 0.13, "magnetic_order": "ferromagnetic", "kind_of_order_is_decided_in_this_method": false}, "notes_on_the_results": {"notes": ["Both edges belong to the majority spin.", "The valence bands are as high at X, to within 0.01 eV.", "The remaining notes are on the crystal's structure and ground state.", "The ground state's moments on protactinium are the spins alone, without the orbital moments that spin–orbit coupling brings. The real moments on protactinium, and their order, may be quite different, or they may vanish.", "A distortion to a lower symmetry shifts atoms by up to 0.02 Å, which is averaged out in the structure that is given."]}, "run_times": {"this_property": ["HSE06 single point with band energies, 2 runs (32 atoms, 3×3×3 k-mesh, bands at 6 k-points, spin-polarised): 4.1 to 5.5 min each on 16 vCPUs (Intel Xeon).", "PBEsol+U single point, 2 runs (32 atoms, 2×2×2 k-mesh, spin-polarised): 11 to 23 s each on 4 vCPUs (Intel Xeon).", "PBEsol+U search for the lowest filling of the orbitals (32 atoms, 2×2×2 k-mesh, spin-polarised, light settings): 12 s on 4 vCPUs (Intel Xeon).", "Together these used 2.6 vCPU-hours."]}}